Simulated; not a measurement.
{"formula": "PbPd(BO3)2", "space_group": "R-3", "property": "refractive index and optical absorption", "method": {"name": "r²SCAN by independent particles, moved to HSE06's gap, without excitons, local fields, phonons or spin–orbit coupling", "program": "dft", "known_error": "In our tests on 54 crystals with direct gaps over 1.2 eV, it missed the refractive index measured below the gap by 3% on average, while Abbe numbers were about a quarter too high, and absorption near the edge was often only half the measured."}, "notes": ["If p, d or f levels of Pb form a band edge, spin–orbit coupling mixes them, which can brighten a weak or forbidden transition, though not one that parity forbids.", "If this gap lies between the filled and the empty d levels of Pd, excitations within that shell can absorb light far below it.", "The onsets share the error of HSE06's gap. We have no test on such crystals, and in our tests on nine compounds of Pd, Pt or Ir without moments, none an oxide, fluoride or chloride, HSE06 missed the measured gap by 0.3 eV on average, either way.", "Coordinates of k are in the reciprocal axes of the conventional cell.", "The remaining notes are on the crystal's structure and ground state.", "In our tests on compounds of Rh, Ir, Pd, Pt or Au with oxygen or a halogen, the gap in r²SCAN was typically 30 to 50% narrower than HSE06's, which may itself be too wide."], "structure": {"cell": {"a": 4.854, "c": 17.006}, "sites": [["Pb", "3a", 0, 0, 0], ["Pd", "3b", 0, 0, 0.5], ["B", "6c", 0, 0, 0.2294], ["O", "18f", 0.0332, 0.405, 0.9014]], "relaxed_in": "r²SCAN", "starting_structure": "a calculated one from the Alexandria database"}, "values": {"refractive_index_at_long_wavelengths": 2.43, "electronic_permittivity": 5.88, "refractive_index_at_589_nm": 2.69, "refractive_index_at_589_nm_by_polarisation": {"across c": 2.75, "along c": 2.56}, "birefringence_at_long_wavelengths": 0.175, "birefringence_at_589_nm": 0.188, "abbe_number": 5.2, "onset_of_direct_absorption_at_1_per_μm_eV": 2.78, "onset_above_band_gap_eV": 0.09, "onset_of_direct_absorption_at_10_per_μm_eV": 2.87, "direct_absorption_at_589_nm_per_μm": 0, "efficiency_of_an_ideal_solar_cell_0.5_μm_thick_by_direct_absorption_percent": 7.1}, "ground_state": {"method": "r²SCAN", "program": "dft", "energy_above_hull_meV_per_atom": 40, "magnetic_order": "none"}, "notes_on_the_results": {"notes": ["Every transition is moved up by 0.95 eV, which makes the least direct gap 2.78 eV, as in HSE06. The band gap in HSE06 is 2.70 eV, and without phonons nothing is absorbed between the two.", "The transition across r²SCAN's least direct gap, at a point near k = (0.09, 0.33, 0.22), is weak: its Kane energy 2|p|²/m is 0.18 eV, as a mean over polarisations (0.05 across c and 0.45 along c). No transition at that point up to 3.0 eV higher has a mean Kane energy of 1 eV. But absorption is strong just above that gap, so the transition across the least direct gap doesn't describe the edge.", "The polarisations' onsets lie close together: their spread, from where one reaches 1 per μm to where all do, is 0.01 eV.", "Up to 10 eV, the mean ε₂, smoothed by 0.1 eV, has peaks of 13 at 3.6 eV, 5.0 at 4.8 eV, 4.1 at 7.1 eV and 3.9 at 9.2 eV.", "Sunlight (AM1.5G) offers 4.0 mA/cm² above the band gap of 2.70 eV, of which a film 500 nm thick on a mirror, with no reflection at its front, absorbs 3.2 by direct transitions. With only the radiative loss of a perfect absorber with that gap, a film's efficiency would be 7.1%."]}, "run_times": {"this_property": ["HSE06 single point with band energies (10 atoms, 81 k-points, bands at 4 k-points): 20 s on 16 vCPUs (Intel Xeon).", "r²SCAN single point with independent-particle optics (10 atoms, 196 k-points, 70 bands, k·p interpolation between the k-points): 40 s on 4 vCPUs (Intel Xeon).", "r²SCAN single point with independent-particle optics (10 atoms, 196 k-points, 1 k-point for the optics, 20 empty bands): 21 s on 4 vCPUs (Intel Xeon).", "Together these used 9.4 vCPU-minutes."]}}